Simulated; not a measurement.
{"material": "P3₁21 IrGe₄(10-11) on Fm-3m NbN(100)", "family": "joints between two conductors", "design": {"substrate": "NbN", "film": "IrGe4", "fit": 1}, "method": "One abrupt interface between two stoichiometric slabs in vacuum, at 0 K, with the film strained to the substrate. Indices are on the axes of each space group's standard setting. Each crystal was relaxed beforehand in r²SCAN+rVV10 in VASP. The learned potential PET-MAD ranked its faces and endings, and with D3 chose the arrangement, and but for magnetic metals and some other magnets set the film's thinning and inner displacements and each slab's far face, which DFT holds as they are. r²SCAN+rVV10 in our DFT code (PAW, 480 eV, dipole correction) relaxed up to 6 Å on each side of the interface, and the same atoms of each slab alone, for up to three pairs of endings. The values are those of the pair with the highest work of separation less the cost of its two cuts, which is the potential's less what the bare slabs gain in DFT.", "check_against_measurements": {"summary": "The works were compared with published values for 30 pairs. The 6 pairs of solid elements, whose values rest on estimated surface energies, were 0.27 J/m² off (root mean square), but the 24 of a metal on a carbide, nitride or boride, mostly measured as liquid drops and then raised by 28% (the median by which the solid metals' calculated surface energies exceed their liquids' measured surface tensions), were 1.3 J/m² too high on average, and their differences hardly beat predicting none (1.15 against 1.26 J/m²). The work functions of 41 faces, nearly all of elements, were 0.31 eV off, and 0.11 eV too low on average. Works between other compounds, and the distance, are unchecked. About a fifth of the library was added after this comparison: most of its magnets, ordered alloys and semimetals, every crystal of over 24 atoms, and those with Pr, Nd or a noble gas.", "properties": {"work of separation": {"bar": "missed, with an error in a change of 1.18 J/m², against a bar of 0.45 and 1.44 for predicting no change", "least_change_taken_as_resolved": "1.45 J/m²"}, "contact potential": {"bar": "missed, with an error in a change of 0.41 eV, against a bar of 0.30 and 0.82 for predicting no change", "least_change_taken_as_resolved": "0.45 eV"}}}, "warnings": ["Nothing tests how far the two crystals would react in time, or whether this interface could be grown. Other faces, endings or oxygen contents can give very different values."], "substrate": {"formula": "NbN", "space_group": "Fm-3m", "lattice_lengths_A": [4.404, 4.404, 4.404], "face": "(100)", "cells_in_the_ending": 1, "outer_planes_before_relaxing": "NbN, NbN at 2.2 Å", "on_the_relaxed_bare_face": "each element's outermost atom lies at a depth of 0.0 Å for N and 0.3 Å for Nb", "bare_work_function_eV": 3.14}, "film": {"formula": "IrGe4", "space_group": "P3_121", "lattice_lengths_A": [6.206, 6.206, 7.779], "face": "(10-11)", "cells_in_the_ending": 1, "outer_planes_before_relaxing": "Ge₃, Ge at 0.5 Å, Ir₃ at 1.1 Å, Ge at 1.7 Å", "on_the_relaxed_bare_face": "each element's outermost atom lies at a depth of 0.0 Å for Ge and 1.1 Å for Ir", "note": "The lattice lengths are the unstrained crystal's, and the bare levels the strained film's.", "bare_work_function_eV": 4.64}, "fit": "1 cell of IrGe₄(10-11) on 6 of NbN(100), with [1-210] along [011], in 58.2 Å² and 117 atoms; the film is strained by +0.4% and −1.2% in the plane and +0.2% along its normal", "values": {"work_of_separation_J_per_m2": 1.76, "shortest_distance_across_A": 2.15, "contact_potential_eV": 1.5}, "standard_errors": {}, "definitions": {"work_of_separation_J_per_m2": "The energy to part the interface into two relaxed slabs, with the film still strained.", "shortest_distance_across_A": "The shortest distance between an atom of the substrate and one of the film.", "contact_potential_eV": "The film's work function less the substrate's, on the bare faces that join."}, "search": ["the learned potential PET-MAD, with D3's dispersion, relaxed 32 placings of 2 pairs of endings, and has a work of separation of 1.70 J/m² for this one", "NbN ends, before relaxing and in one cell of its face, in NbN, NbN at 2.2 Å", "IrGe₄ ends, before relaxing and in one cell of its face, in Ge₃, Ge at 0.5 Å, Ir₃ at 1.1 Å, Ge at 1.7 Å", "IrGe₄ is chiral, and the search may have laid it in either hand"], "other_endings": ["in the same DFT with IrGe₄ ending in Ge₄, Ge₃ at 1.2 Å, Ge at 1.6 Å, Ir₃ at 2.2 Å, which ranks 0.25 J/m² behind: contact potential +1.66 eV and work of separation 1.50 J/m², with a bare work function of 4.80 eV for IrGe₄ and Ge–Nb nearest across (its joined cell's furthest atom, of Ge, moved 1.43 Å; less sure, for a rearranged joined cell)"], "bonding": "shortest distance across 2.15 Å (Ge–N, the film's atom first); contacts within 1.17 times their covalent radii and 0.7 Å of both atoms' shortest: Ge–N 1.7 per nm² at 2.15 Å, Ge–Nb 12.0 per nm² at 2.67–3.19 Å, Ir–Nb 5.2 per nm² at 2.89–3.04 Å", "structure": {"cell_A": [[-6.229, 0.0, 0.0], [-3.114, -9.343, 0.0], [0.0, 0.0, 40.32]], "symbols": "Nb N Nb N Nb N Nb N Nb N Nb N Nb N Nb N Nb N Nb N Nb N Nb N Nb N Nb N Nb N Nb N Nb N Nb N Nb N Nb N Nb N Nb N Nb N Nb N Nb N Nb N Nb N Nb N Nb N Nb N Nb N Nb N Nb N Nb N Nb N Nb N Ge Ge Ge Ge Ge Ge Ge Ge Ir Ir Ir Ge Ge Ge Ge Ge Ge Ge Ge Ge Ge Ge Ge Ir Ir Ir Ge Ge Ge Ge Ge Ge Ge Ge Ge Ge Ge Ge Ir Ir Ir Ge Ge Ge Ge", "substrate_atoms": 72, "positions_from_the_learned_potential_A": [[-4.67, -4.67, 7.68], [-6.22, -6.23, 7.4], [-6.23, -6.23, 9.6], [-4.67, -4.67, 9.79], [-4.67, -4.67, 11.95], [-6.23, -6.23, 11.95], [-6.19, -6.49, 14.1], [-4.65, -4.92, 14.11], [-4.55, -4.63, 16.3], [-6.12, -6.19, 16.25], [-6.3, -6.33, 18.43], [-4.65, -4.83, 18.44], [-4.67, -1.56, 7.68], [-6.22, -3.11, 7.4], [-6.23, -3.11, 9.6], [-4.67, -1.56, 9.79], [-4.67, -1.56, 11.95], [-6.23, -3.11, 11.95], [-5.99, -3.15, 14.14], [-4.43, -1.6, 14.17], [-4.7, -1.68, 16.43], [-6.26, -3.25, 16.35], [-6.06, -3.15, 18.55], [-4.56, -1.65, 18.64], [-7.78, -4.67, 7.68], [-3.11, -6.23, 7.4], [-3.11, -6.23, 9.6], [-7.78, -4.67, 9.79], [-7.79, -4.67, 11.95], [-3.11, -6.23, 11.95], [-2.89, -6.26, 14.14], [-7.52, -4.72, 14.1], [-1.62, -4.81, 16.27], [-3.17, -6.38, 16.36], [-2.94, -6.3, 18.53], [-7.71, -4.66, 18.41], [-1.55, -1.56, 7.68], [-3.11, -3.11, 7.4], [-3.11, -3.11, 9.6], [-1.56, -1.56, 9.79], [-1.56, -1.56, 11.95], [-3.11, -3.11, 11.95], [-3.07, -3.38, 14.1], [-1.52, -1.82, 14.1], [-1.42, -1.54, 16.28], [-2.98, -3.07, 16.26], [-3.09, -3.23, 18.4], [-1.49, -1.62, 18.5], [-4.67, -7.79, 7.68], [-6.22, -9.34, 7.4], [-6.23, -9.34, 9.6], [-4.67, -7.78, 9.79], [-4.67, -7.79, 11.95], [-3.11, 0.0, 11.95], [-2.88, -0.05, 14.15], [-4.42, -7.83, 14.1], [-4.75, -7.91, 16.26], [-3.13, -0.14, 16.41], [-3.17, -0.05, 18.65], [-4.57, -7.93, 18.4], [-7.78, -7.79, 7.68], [-9.34, -9.34, 7.4], [-9.34, -9.34, 9.6], [-7.78, -7.78, 9.79], [-7.79, -7.79, 11.95], [-9.34, -9.34, 11.95], [-6.19, -0.23, 14.12], [-7.75, -8.03, 14.17], [-7.67, -7.77, 16.43], [-9.22, -9.31, 16.34], [-6.1, -0.18, 18.41], [-7.79, -7.91, 18.64], [-5.77, -2.43, 32.88], [-5.31, -9.11, 32.92], [-4.71, -0.08, 32.43], [-3.08, -7.26, 32.79], [-2.04, -2.11, 31.72], [-6.96, -5.39, 31.15], [-4.03, -3.95, 31.39], [-5.18, -7.17, 31.02], [-3.05, -0.03, 30.4], [-6.3, -3.11, 30.37], [-2.98, -6.08, 30.35], [-8.46, -8.43, 30.09], [-4.19, -2.0, 29.46], [-0.85, -0.86, 29.5], [-2.26, -3.82, 29.32], [-5.99, -8.26, 28.21], [-7.78, -6.25, 28.22], [-4.4, -6.26, 28.22], [-5.91, -4.24, 28.18], [-8.51, -8.6, 27.07], [-3.95, -2.29, 26.95], [-1.09, -1.17, 26.93], [-2.15, -4.06, 26.59], [-3.0, -6.36, 26.06], [-3.19, -0.07, 25.98], [-6.11, -3.14, 25.9], [-5.26, -5.43, 25.37], [-4.2, -8.33, 25.05], [-7.07, -7.21, 25.02], [-5.38, -0.89, 24.85], [-2.78, -5.24, 23.82], [-4.66, -3.21, 23.74], [-1.28, -3.21, 23.76], [-2.86, -1.24, 23.75], [-5.38, -5.66, 22.75], [-3.79, -8.71, 22.52], [-7.31, -7.57, 22.53], [-5.16, -1.07, 21.75], [-6.1, -3.38, 21.62], [-3.2, -6.33, 21.62], [-2.9, -0.11, 21.54], [-1.88, -2.19, 20.76], [-7.2, -5.5, 20.84], [-3.92, -4.13, 20.77], [-5.09, -7.44, 20.49]], "relaxed_positions_A": [[-4.67, -4.67, 7.68], [-6.22, -6.23, 7.4], [-6.23, -6.23, 9.6], [-4.67, -4.67, 9.79], [-4.67, -4.67, 11.95], [-6.23, -6.23, 11.95], [-6.02, -6.29, 14.06], [-4.66, -4.55, 14.1], [-4.62, -4.81, 16.29], [-6.25, -6.13, 16.23], [-6.33, -6.27, 18.42], [-4.64, -4.72, 18.42], [-4.67, -1.56, 7.68], [-6.22, -3.11, 7.4], [-6.23, -3.11, 9.6], [-4.67, -1.56, 9.79], [-4.67, -1.56, 11.95], [-6.23, -3.11, 11.95], [-6.35, -3.12, 14.18], [-4.62, -1.7, 14.24], [-4.64, -1.55, 16.52], [-6.14, -3.15, 16.4], [-6.03, -3.0, 18.59], [-4.56, -1.58, 18.82], [-7.78, -4.67, 7.68], [-3.11, -6.23, 7.4], [-3.11, -6.23, 9.6], [-7.78, -4.67, 9.79], [-7.79, -4.67, 11.95], [-3.11, -6.23, 11.95], [-3.23, -6.24, 14.2], [-7.73, -4.86, 14.05], [-1.57, -4.53, 16.2], [-3.01, -6.24, 16.46], [-2.83, -6.26, 18.72], [-7.75, -4.56, 18.36], [-1.55, -1.56, 7.68], [-3.11, -3.11, 7.4], [-3.11, -3.11, 9.6], [-1.56, -1.56, 9.79], [-1.56, -1.56, 11.95], [-3.11, -3.11, 11.95], [-2.95, -3.15, 14.09], [-1.53, -1.43, 14.16], [-1.54, -1.66, 16.35], [-3.2, -3.13, 16.27], [-3.02, -3.07, 18.42], [-1.49, -1.54, 18.58], [-4.67, -7.79, 7.68], [-6.22, -9.34, 7.4], [-6.23, -9.34, 9.6], [-4.67, -7.78, 9.79], [-4.67, -7.79, 11.95], [-3.11, 0.0, 11.95], [-3.23, -0.01, 14.1], [-4.6, -7.97, 14.15], [-4.68, -7.69, 16.31], [-3.04, -0.01, 16.36], [-3.24, -0.04, 18.62], [-4.56, -7.83, 18.45], [-7.78, -7.79, 7.68], [-9.34, -9.34, 7.4], [-9.34, -9.34, 9.6], [-7.78, -7.78, 9.79], [-7.79, -7.79, 11.95], [-9.34, -9.34, 11.95], [-5.99, -0.03, 14.05], [-7.75, -7.67, 14.22], [-7.66, -7.73, 16.49], [-9.31, -9.32, 16.35], [-6.11, -0.15, 18.43], [-7.82, -7.9, 18.74], [-5.75, -2.38, 32.91], [-5.29, -9.07, 32.95], [-4.69, -0.04, 32.47], [-3.06, -7.22, 32.83], [-2.02, -2.07, 31.75], [-6.94, -5.35, 31.18], [-4.01, -3.9, 31.42], [-5.16, -7.12, 31.05], [-3.03, 0.01, 30.44], [-6.28, -3.06, 30.4], [-2.96, -6.03, 30.38], [-8.44, -8.39, 30.12], [-4.17, -1.96, 29.49], [-0.83, -0.82, 29.54], [-2.24, -3.77, 29.35], [-5.97, -8.22, 28.24], [-7.76, -6.21, 28.26], [-4.38, -6.22, 28.25], [-5.89, -4.19, 28.22], [-8.49, -8.55, 27.1], [-3.93, -2.25, 26.98], [-1.07, -1.13, 26.96], [-2.12, -4.02, 26.62], [-2.98, -6.32, 26.09], [-3.17, -0.03, 26.02], [-6.09, -3.09, 25.94], [-5.25, -5.4, 25.42], [-4.19, -8.28, 25.07], [-7.05, -7.16, 25.05], [-5.35, -0.84, 24.9], [-2.75, -5.2, 23.85], [-4.68, -3.17, 23.78], [-1.26, -3.16, 23.79], [-2.82, -1.17, 23.78], [-5.36, -5.6, 22.76], [-3.82, -8.63, 22.56], [-7.32, -7.52, 22.54], [-5.16, -1.01, 21.87], [-6.09, -3.34, 21.61], [-3.19, -6.28, 21.59], [-2.91, -0.06, 21.55], [-1.83, -2.1, 20.88], [-7.18, -5.46, 20.89], [-3.94, -4.08, 20.74], [-5.09, -7.42, 20.49]], "largest_force_eV_per_A": 0.074}, "run_times": ["structure search with the learned potential PET-MAD and D3 (117 atoms): 183 s on 16 vCPUs (Intel Xeon).", "r²SCAN+rVV10 relaxation of a slab in our DFT code, 5 runs (45 to 117 atoms): 76 to 734 s each on 16 vCPUs (AMD EPYC).", "r²SCAN+rVV10 single point of a slab in our DFT code, 5 runs (45 to 117 atoms): 48 to 314 s each on 16 vCPUs (AMD EPYC)."]}